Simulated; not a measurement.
{"defect": "a vacancy of O", "place": "3.8 Å from the electrode's outer plane at interface 2, in the amorphous SiO₂", "stack": "amorphous SiO₂ between TiN(001) electrodes with 1.7 more O per nm²", "series": ["A vacancy of O, in a stack of amorphous SiO₂ between TiN(001) electrodes with 1.7 more O per nm², by its depth"], "model": "The clean cell has 266 atoms and an area of 116 Å², with sides of 10.8 and 10.8 Å. It repeats the electrode and the oxide with no vacuum, so it's a shorted capacitor with two interfaces, whose outer planes of metal are 20.8 Å apart. The electrode is 5 atomic planes of rock-salt TiN(001). It has r²SCAN's lattice. The oxide has 2 O atoms beyond its formula for each interface. The learned potential PET-MAD melted the oxide and cooled it over 19 ps to its bulk's density, with springs that kept the electrode whole, the silica fully bonded and the layers from mixing. r²SCAN took the lowest of 2 such stacks, tried 14 local disturbances on it (none of the last round lowered it by over 0.06 eV), and relaxed its atoms and period. It is one model, and a real interface has many structures. A barrier comes from a straight line through the oxide's inner potentials, extended towards the metal, though in a glass they can bend. ", "method": "Plane-wave PAW DFT, with waves that fade out about a cutoff of 510 eV and end at 561, a shifted 2×2×1 k-mesh and 0.2 eV of Gaussian smearing, extrapolated to none. The meta-GGA r²SCAN and the screened hybrid HSE06 each relaxed all the atoms, and the meta-GGA LAK is a single point on r²SCAN's structures. Each functional's last run had a search for lower electronic states, and a free spin unless a note says otherwise. A hybrid gives the oxide the widest gap of these, and is the least suited to the metal. The learned potential PET-MAD relaxed 15 starts at this site. r²SCAN relaxed 3 of the resulting forms and the unrelaxed site, and then the lowest with its ions moved as for a higher and a lower charge. HSE06 began from r²SCAN's lowest, from any near rival of another charge, from the unrelaxed site, and with those moves if a level lay near the Fermi level. Before r²SCAN's lowest form was chosen, another learned potential relaxed 64 distortions of the best so far, which gave no new form to try. The lattice is the clean stack's. Every formation energy includes r²SCAN's step to a 4×4×1 mesh, which is −0.00 eV. The oxide's band edges are its bulk's in the same functional, lined up by the potential at its inner atoms. A glass's lie in the tails of its bands. The cell is neutral, so any charge on the defect comes from the electrodes, whose Fermi level sets it. Every value is for this cell's 8.6 × 10¹³ defects per cm², with no correction to a lone defect. Inside the oxide that density favours smaller charges, lowers a positive defect's levels and raises a negative one's. No value has vibrations or temperature.", "known_errors": "Against 10 measured barriers for electrons, in stacks with stoichiometric interfaces, HSE06 was 1.34 eV off on average (42% of their size), mostly too low. That failed our check, as it did no better between like cases than predicting no change. Against 8 measured barriers for electrons, in stacks with oxidised interfaces, HSE06 was 0.80 eV off on average (25% of their size), mostly too low. That failed our check, as it did no better between like cases than predicting no change. A defect's shift of the barrier had the measured sign in 9 of 9 cases in HSE06, as a median over sites, though 7 of those medians were under 0.1 eV. No formation energy or size of a shift was checked. Where this model's barriers differ from a real gate's, a defect inside the oxide can take another charge there, and its energy differs by about its charge times that. In r²SCAN, doubling the cell's area (at one k-point) lowered the formation energies of charged defects inside the oxide by 0.07 to 0.21 eV in HfO₂ (four cases, averaging 3.5% of their mean size) and by 0.4 to 0.5 eV in SiO₂ (three, 23%). It moved two in amorphous Al₂O₃ by −0.1 and +0.7 eV, the second of which had rebuilt the small cell's glass, and two at an interface by up to 0.06 eV. A harder search, from other random starts, agreed within 0.02 eV in 22 of 23 sampled cases, and lowered one O vacancy in a glass by 1.4 eV (23%). Both used only PET-MAD. Further starts from another learned potential lowered 5 of 50 cases by over 0.1 eV, by a median of 0.4 eV (19%) and up to 4.8, and the method says whether this case had those. No search annealed, so a lower form can still be missed, above all in a glass.", "conventions": "A formation energy exchanges atoms with O₂ molecules. Edges and peaks count from the Fermi level, and the near atoms' places from the defect, with z rising through the oxide from interface 1 to 2. The barrier runs from the Fermi level to the oxide's conduction edge, and HSE06's is for its own relaxed stack. The bands' shift fades towards a far electrode because the two are shorted. The barrier's shift follows that of the bands back to the nearer interface, and a positive one raises the electrode's effective work function. A peak is one in the density of Kohn–Sham states on the oxide's atoms near the defect, between −5 and +2.8 eV, and isn't a charge transition level. An orbital of both spins that lay wholly on those atoms would count as two states. The energy of moving this site's O atom elsewhere is the vacancy's formation energy plus that of the O in its new place, in a separate cell with r²SCAN's structure, so the two don't interact. A negative scavenging energy means that the electrode's interior would take it. An O that is added at the interface often takes another's site and pushes that one along it or into the oxide, so its energy depends on this model's structure.", "the_site_in_the_clean_stack_in_r²SCAN": [{"atom": "O248", "bonds_angstrom": ["Si 1.60", "Si 1.60"], "bader_charge": -1.67}], "formation_energy_eV": {"HSE06": 4.83, "LAK": 4.94, "r²SCAN": 5.01}, "scavenging_energies_eV": {"on an inner site of the electrode's N, which is pushed towards the interface or into it": {"HSE06": 3.26, "LAK": 2.75, "r²SCAN": 3.13}, "in a vacancy of N that the electrode already has": {"HSE06": 0.68, "LAK": 0.42, "r²SCAN": 0.32}}, "moving_its_O_to_the_nearer_interface_eV": {"HSE06": 0.59, "LAK": 0.62, "r²SCAN": 0.72}, "electron_barrier_of_the_clean_interface_eV": {"HSE06": 2.79, "LAK": 2.3, "r²SCAN": 2.58}, "shift_of_that_barrier_eV": {"HSE06": -0.09, "LAK": -0.09, "r²SCAN": -0.09}, "agreement_of_the_functionals": {"formation_energy": "the same sign in all, with a spread of 0.18 eV, or 4% of its mean size", "shift_of_the_barrier": "the same sign in all, with a spread of 0.00 eV, or 0% of its mean size"}, "relaxed_structure": {"HSE06": {"bonds_angstrom": {"Si141": {"O257": 1.62, "O243": 1.66, "O244": 1.72, "Si197": 2.35}, "Si197": {"O132": 1.58, "O201": 1.65, "O189": 1.74, "Si141": 2.35}}, "distances_across_the_vacancy_angstrom": {"Si141–Si197": {"now": 2.35, "clean": 2.94}}, "new_bonds_between_host_atoms_angstrom": {"Si141–Si197": 2.35}, "largest_move_of_a_host_atom_angstrom": {"within 5 Å": 0.4, "beyond": 0.12}, "near_atoms_angstrom": {"Si141": [-0.7, 1.07, 0.35], "Si197": [0.9, -0.54, 0.97], "O257": [-2.09, 0.71, -0.39], "O201": [1.8, -1.51, -0.01], "O243": [-0.07, 2.46, -0.29], "O132": [1.8, 0.34, 1.93], "O189": [0.33, -1.98, 1.75], "O244": [-0.89, 1.94, 1.82], "Si159": [1.5, -2.86, 0.9], "O191": [-2.94, -0.32, 1.76], "Si254": [-3.47, 0.11, 0.3], "O195": [-0.68, -1.6, -3.03], "Si220": [-0.34, 3.36, 1.08], "N23": [-0.34, -0.13, 3.89], "O147": [0.97, -4.07, -0.01], "O252": [-4.09, -1.08, -0.61], "Ti24": [1.92, 0.29, 3.82]}}, "r²SCAN": {"bonds_angstrom": {"Si141": {"O257": 1.62, "O243": 1.66, "O244": 1.72, "Si197": 2.36}, "Si197": {"O132": 1.59, "O201": 1.65, "O189": 1.74, "Si141": 2.36}}, "distances_across_the_vacancy_angstrom": {"Si141–Si197": {"now": 2.36, "clean": 2.94}}, "new_bonds_between_host_atoms_angstrom": {"Si141–Si197": 2.36}, "largest_move_of_a_host_atom_angstrom": {"within 5 Å": 0.39, "beyond": 0.12}}}, "electrons": {"HSE06": {"oxide_edges_nearest_the_defect_in_the_clean_stack_eV": {"valence": -4.7, "conduction": 2.77}, "those_edges_as_the_layer_of_defects_shifts_them_eV": {"valence": -4.75, "conduction": 2.73}, "peaks_that_it_adds_in_that_gap": [{"eV": -4.04, "state": "filled", "states_on_the_near_atoms": 1.2, "mostly_on": ["Si141", "Si197", "O132", "O257"]}], "bader_electrons_gained_by_the_electrode": 0.03, "bader_charges": {"Si141": 2.4, "Si197": 2.56}, "their_changes_from_the_clean_stack": {"Si141": -0.92, "Si197": -0.75}, "spin_on_the_near_atoms_muB": 0.0, "shift_of_the_oxide's_bands_eV_by_distance_from_that_interface": {"5 Å": -0.05, "8 Å": -0.05, "10 Å": -0.04, "13 Å": -0.02, "17 Å": -0.01}}, "LAK": {"oxide_edges_nearest_the_defect_in_the_clean_stack_eV": {"valence": -3.93, "conduction": 2.29}, "those_edges_as_the_layer_of_defects_shifts_them_eV": {"valence": -3.97, "conduction": 2.25}, "peaks_that_it_adds_in_that_gap": [{"eV": -3.41, "state": "filled", "states_on_the_near_atoms": 0.9, "mostly_on": ["Si141", "O132", "Si197", "O191"]}], "bader_electrons_gained_by_the_electrode": 0.03, "bader_charges": {"Si141": 2.42, "Si197": 2.58}, "their_changes_from_the_clean_stack": {"Si141": -0.94, "Si197": -0.77}, "spin_on_the_near_atoms_muB": 0.0, "shift_of_the_oxide's_bands_eV_by_distance_from_that_interface": {"5 Å": -0.04, "8 Å": -0.06, "10 Å": -0.05, "13 Å": -0.03, "17 Å": -0.01}}, "r²SCAN": {"oxide_edges_nearest_the_defect_in_the_clean_stack_eV": {"valence": -3.79, "conduction": 2.57}, "those_edges_as_the_layer_of_defects_shifts_them_eV": {"valence": -3.84, "conduction": 2.52}, "peaks_that_it_adds_in_that_gap": [{"eV": -3.31, "state": "filled", "states_on_the_near_atoms": 1.0, "mostly_on": ["Si141", "Si197", "O132", "O257"]}], "bader_electrons_gained_by_the_electrode": 0.03, "bader_charges": {"Si141": 2.41, "Si197": 2.54}, "their_changes_from_the_clean_stack": {"Si141": -0.92, "Si197": -0.78}, "spin_on_the_near_atoms_muB": 0.0, "shift_of_the_oxide's_bands_eV_by_distance_from_that_interface": {"5 Å": -0.05, "8 Å": -0.06, "10 Å": -0.04, "13 Å": -0.03, "17 Å": -0.01}}}, "run_times": ["search of the defect's forms with the learned potential PET-MAD, 5 runs (265 to 267 atoms): 148 to 541 s each on 16 vCPUs (AMD EPYC, Intel Xeon).", "relaxation with r²SCAN, 21 runs (265 to 267 atoms): 79 to 1,031 s each on 16 vCPUs (AMD EPYC, Intel Xeon, Intel Xeon 6975P-C).", "single point with r²SCAN, 11 runs (265 to 267 atoms): 351 to 2,683 s each on 16 vCPUs (AMD EPYC, AMD EPYC 9755, Intel Xeon).", "relaxations with a learned potential, and not DFT, 5 runs (265 to 267 atoms): 9 to 15 s each on one shared H100.", "single point with r²SCAN (265 atoms): 16 s on one H100.", "single point with HSE06, 6 runs (265 to 267 atoms): 206 to 439 s each on one H200.", "relaxation with HSE06 (266 atoms): 31 s on one H200.", "relaxation with HSE06, 2 runs (265 atoms): 278 to 297 s each on one H100.", "single point with HSE06 (265 atoms): 228 s on one H100.", "single point with LAK, 5 runs (265 to 267 atoms): 733 to 2,024 s each on 16 vCPUs (AMD EPYC, Intel Xeon).", "single point with LAK (265 atoms): 39 s on one H100.", "survey of an interstitial's places with the learned potential PET-MAD, 2 runs (267 atoms): 98 to 196 s each on 16 vCPUs (AMD EPYC).", "single point with PBEsol, 5 runs (265 to 267 atoms): 420 to 882 s each on 16 vCPUs (AMD EPYC, Intel Xeon)."]}